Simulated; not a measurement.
{"formula": "InAlN2", "space_group": "Pna2_1", "property": "Seebeck coefficient against doping and temperature", "of": {"carriers": "holes"}, "method": {"name": "Boltzmann equation at a constant relaxation time, on HSE06's bands with spin–orbit coupling, as our own script fitted them to its levels and r²SCAN's", "program": "The DFT code and BoltzTraP2 26.3.1"}, "notes": ["BoltzTraP2 interpolated the bands from 131 k-points that symmetry leaves distinct, and misses further points near the edges by about 2 meV.", "Each mass is that of one parabolic band with as many holes and the same conductivity or Seebeck coefficient.", "The values without an axis are for grains of all orientations side by side.", "While one sign of carrier conducts, the coefficient depends on how the relaxation time changes with energy, and not on its length. The second set of values has scattering in proportion to the density of states, which in doped crystals missed measurements by more, nearly always falling short, and sometimes had the wrong sign.", "Doping only moves the Fermi level in the static crystal's bands, which is crude at 10²¹ per cm³. Phonon drag and polarons are left out, and whether the crystal can be so doped or so heated isn't calculated.", "The remaining notes are on the crystal's structure and ground state.", "The gap in r²SCAN is typically 20 to 30% too narrow, by our tests."], "caution": "Some of these results are doubtful; see the notes after them.", "values": {"net_doping_per_cm3": [1e+18, 1e+19, 1e+20, 1e+21], "seebeck_coefficient_microvolt_per_K": {"300 K": [647, 451, 267, 116], "600 K": [765, 567, 371, 187], "900 K": [821, 623, 425, 234]}, "seebeck_coefficient_with_scattering_by_density_of_states_microvolt_per_K": {"300 K": [520, 325, 157, 67], "600 K": [666, 468, 277, 116], "900 K": [738, 540, 343, 162]}, "seebeck_coefficient_by_axis_microvolt_per_K": {"a": {"300 K": [668, 471, 279, 108], "600 K": [764, 566, 369, 183], "900 K": [822, 624, 426, 235]}, "b": {"300 K": [674, 476, 287, 127], "600 K": [778, 580, 383, 194], "900 K": [826, 628, 430, 236]}, "c": {"300 K": [619, 423, 247, 114], "600 K": [756, 558, 364, 186], "900 K": [817, 618, 421, 231]}}, "conductivity_over_relaxation_time_1e18_per_ohm_m_s": {"300 K": [0.014, 0.14, 1.3, 13], "600 K": [0.012, 0.12, 1.2, 11], "900 K": [0.01, 0.1, 1.0, 9.9]}, "conductivity_over_relaxation_time_by_axis_1e18_per_ohm_m_s": {"a": {"300 K": [0.012, 0.12, 1.2, 12], "600 K": [0.011, 0.11, 1.1, 10], "900 K": [0.0092, 0.092, 0.91, 8.7]}, "b": {"300 K": [0.011, 0.11, 1.1, 12], "600 K": [0.011, 0.11, 1.1, 11], "900 K": [0.0099, 0.099, 0.99, 9.6]}, "c": {"300 K": [0.019, 0.19, 1.7, 14], "600 K": [0.014, 0.14, 1.4, 13], "900 K": [0.012, 0.12, 1.2, 11]}}, "fermi_level_below_the_valence_band_top_eV": {"300 K": [-0.12, -0.06, 0.01, 0.1], "600 K": [-0.31, -0.19, -0.07, 0.07], "900 K": [-0.54, -0.36, -0.18, 0.02]}, "conductivity_mass_in_electron_masses": {"300 K": [2.0, 2.0, 2.1, 2.2], "600 K": [2.3, 2.3, 2.4, 2.5], "900 K": [2.7, 2.7, 2.7, 2.9]}, "seebeck_mass_in_electron_masses": {"300 K": [3.3, 3.3, 3.6, 4.3], "600 K": [4.1, 4.1, 4.1, 4.3], "900 K": [4.2, 4.2, 4.2, 4.3]}, "highest_power_factor_over_relaxation_time_1e10_W_per_m_K2_s": {"300 K": 17, "600 K": 40, "900 K": 54}, "doping_at_that_power_factor_per_cm3": {"300 K": 1e+21, "600 K": 1e+21, "900 K": 1e+21}, "seebeck_coefficient_at_that_power_factor_microvolt_per_K": {"300 K": 116, "600 K": 187, "900 K": 234}, "gap_of_these_bands_eV": 2.78}, "structure": {"cell": {"a": 5.714, "b": 6.646, "c": 5.359}, "sites": [["In", "4a", 0.0908, 0.1235, 0], ["Al", "4a", 0.0761, 0.6256, 0.0028], ["N", "4a", 0.0596, 0.6032, 0.3545], ["N", "4a", 0.1042, 0.147, 0.4061]], "relaxed_in": "r²SCAN", "starting_structure": "a calculated one from the Materials Project"}, "ground_state": {"method": "r²SCAN", "program": "dft", "energy_above_hull_meV_per_atom": 14, "magnetic_order": "none"}, "notes_on_the_results": {"notes": ["The bands are r²SCAN's, corrected by a fit to HSE06's own levels at 38 k-points. Near the edges the fit misses a point that is left out of it by about 4 meV, on average.", "The bands have a gap of 2.78 eV, against a gap of 2.04 eV in r²SCAN with spin–orbit coupling.", "Within 0.3 eV of their top, the valence bands have maxima at Γ (one valley), at Γ (one valley, 0.03 eV lower), at Γ (one valley, 0.04 eV lower), at the zone-boundary point k = (0.5, 0, 0) (one valley, 0.16 eV lower) and further off at other points. Here k is in the reciprocal axes of the conventional cell. Valleys with a barrier of under 15 meV between them count as one.", "The highest power factor is sought among the dopings of 10¹⁷ to 10²¹ per cm³ that give the coefficient the carriers' own sign, and leave the Fermi level within 0.5 eV of the gap. At 300, 600 and 900 K it is still rising at one of those limits."], "on_the_method": {"known_error": "In our only tests with gaps over 1 eV in r²SCAN, on three oxides and TiCoSb, whose gaps reach 2.2 eV, it fell short of all 14 measured coefficients, typically by a third."}}, "run_times": {"this_property": ["r²SCAN+SOC single point with band energies, 5 runs (16 atoms, 48 k-points): from 12 s (bands at 9 k-points) to 44 s (bands at 84 k-points) on 16 vCPUs (AMD EPYC), summing to 1.9 min.", "Gaussian-process model of a hybrid's correction to the bands, 3 runs: 2 s each on 4 vCPUs (AMD EPYC), summing to 6 s.", "HSE06+SOC single point with band energies, 2 runs (16 atoms, 3×3×3 k-mesh, light settings): 3.9 min (bands at 12 k-points) and 3.9 min (bands at 18 k-points) on 16 vCPUs (AMD EPYC).", "BoltzTraP2, band interpolation and Boltzmann transport (16 atoms, 20 bands, 131 irreducible k-points): 9 s on 4 vCPUs (AMD EPYC).", "BoltzTraP2, band interpolation and search for valleys (16 atoms, 20 bands, 131 irreducible k-points): 3 s on 4 vCPUs (AMD EPYC).", "Together these used 2.6 vCPU-hours."]}}